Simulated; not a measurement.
{"formula": "Sr2Pd4SnBi3", "space_group": "P-4m2", "property": "Bader charges", "method": {"name": "r²SCAN+rVV10, with Bader's analysis of the density", "program": "our DFT code", "known_error": "In our tests on over 100 crystals, our DFT code's and VASP's mean charges of an element differed by 0.01 e in the median, and by about 0.3 e at most, in perchlorates, where our DFT code's match a calculation with all the electrons."}, "notes": ["Sites are numbered by element in the order of the structure's list, and are given only where an element's atoms differ by 0.05 e or more.", "A Bader charge is not an oxidation state: in a salt it's usually smaller, and in an alloy it also counts how the atoms share the space.", "Our own script averages the atoms' charges, and gives any maximum of the density on a bond between two like atoms of a non-metal or metalloid to those atoms.", "Electrons between the atoms, as in an electride, count as an atom's unless the density has a maximum there.", "The values leave out spin–orbit coupling."], "structure": {"cell": {"a": 4.731, "c": 10.959}, "sites": [["Sr", "2g", 0, 0.5, 0.2403], ["Pd", "1a", 0, 0, 0], ["Pd", "1b", 0.5, 0.5, 0], ["Pd", "2g", 0, 0.5, 0.626], ["Sn", "1c", 0.5, 0.5, 0.5], ["Bi", "1d", 0, 0, 0.5], ["Bi", "2g", 0, 0.5, 0.8718]], "relaxed_in": "r²SCAN+rVV10", "starting_structure": "a calculated one from the Alexandria database"}, "values": {"mean_charges_e": {"Sr": 1.43, "Pd": -0.71, "Sn": 0.15, "Bi": -0.05}, "charges_of_unlike_sites_e": {"Pd1": -0.58, "Pd2": -0.58, "Pd3": -0.84, "Bi1": 0.05, "Bi2": -0.1}, "mean_basin_volumes_Å3": {"Sr": 20.3, "Pd": 23.6, "Sn": 25.4, "Bi": 28.3}}, "ground_state": {"method": "r²SCAN+rVV10", "program": "our DFT code", "energy_above_hull_meV_per_atom": 39, "magnetic_order": "none"}, "run_times": {"this_property": ["Our DFT code, r²SCAN+rVV10 single point with Bader charges (10 atoms, 384 k-points): 46 s on 4 vCPUs (AMD EPYC)."]}}